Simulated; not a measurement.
{"material": "amorphous Si₈₄Ca₉B₇ oxide", "nominal_atomic_percent": {"B": 2.43, "Ca": 3.13, "O": 65.22, "Si": 29.22}, "how_its_cells_were_made": "The learned potential PET-MAD-S 1.6 cooled 6 melts of about 99 atoms (starting temperature 4300 to 4500 K) at 120 K/ps, with its pressure corrected to DFT's, to 45% of their starting temperature, and then to 300 K in a few ps. VASP, in r²SCAN+rVV10 without spin, then relaxed each glass's atoms and volume at 0 K. Springs kept the hot anions from pairing. So fast a quench leaves more disorder than a real glass has, and the composition may really crystallise or unmix.", "cell": "Number 6 of 6. One cell's values scatter about the glass's.", "atoms_in_the_cell": {"B": 2, "Ca": 3, "O": 64, "Si": 29}, "structure": {"method": "A learned potential's quench, last relaxed in r²SCAN+rVV10 by our DFT code.", "cubic_cell_side_angstrom": 11.08, "positions_angstrom": {"B": [[7.14, 9.56, 2.34], [10.98, 10.4, 3.89]], "Ca": [[8.75, 1.4, 4.38], [2.78, 10.46, 6.16], [0.61, 0.84, 9.25]], "O": [[1.99, 4.94, 9.03], [6.47, 8.41, 2.04], [3.34, 2.56, 3.27], [9.62, 9.31, 7.15], [7.66, 1.26, 6.33], [10.41, 8.54, 0.87], [4.15, 3.9, 8.01], [6.51, 8.09, 9.18], [10.54, 9.04, 3.51], [3.31, 2.59, 0.56], [7.26, 6.4, 0.49], [10.58, 0.29, 2.87], [10.31, 7.99, 9.33], [5.21, 4.1, 4.38], [8.45, 9.76, 2.08], [5.27, 1.25, 10.14], [5.68, 6.9, 6.91], [7.33, 1.32, 0.67], [2.07, 4.7, 1.05], [4.28, 8.67, 10.81], [8.51, 3.01, 8.17], [0.03, 2.53, 1.68], [0.1, 0.32, 0.17], [3.63, 5.99, 3.63], [2.94, 10.88, 10.29], [4.98, 10.13, 8.8], [3.7, 2.41, 5.84], [6.54, 10.11, 10.84], [8.6, 3.21, 2.07], [1.49, 6.86, 2.21], [0.06, 7.21, 6.98], [10.69, 4.96, 2.12], [3.69, 1.11, 8.04], [2.74, 8.31, 3.97], [2.77, 6.35, 6.56], [1.93, 0.82, 1.98], [4.18, 4.8, 10.47], [6.36, 6.04, 3.02], [10.95, 3.46, 9.01], [7.01, 3.84, 11.08], [1.37, 10.4, 4.09], [4.57, 0.74, 1.83], [6.54, 10.54, 3.08], [0.92, 10.61, 7.33], [8.97, 5.07, 9.89], [9.28, 2.6, 10.66], [8.75, 7.24, 2.52], [0.34, 6.33, 11.02], [0.66, 4.76, 6.75], [3.72, 8.74, 6.92], [8.39, 7.08, 7.65], [5.52, 1.48, 4.21], [9.85, 0.78, 7.69], [7.62, 0.73, 9.07], [1.12, 6.3, 4.66], [10.33, 10.88, 5.17], [2.68, 9.5, 1.63], [4.68, 4.48, 1.82], [10.09, 3.12, 4.14], [3.97, 6.63, 8.71], [1.56, 8.64, 10.48], [3.89, 10.51, 3.9], [6.63, 5.59, 9.04], [1.83, 2.65, 7.73]], "Si": [[5.58, 9.13, 9.94], [0.31, 0.94, 1.61], [9.38, 3.59, 9.39], [2.84, 9.4, 0.02], [9.62, 8.63, 2.27], [7.23, 6.96, 2.01], [4.2, 0.34, 9.37], [0.82, 5.67, 1.33], [6.75, 0.59, 10.42], [4.98, 5.22, 3.22], [8.3, 1.43, 7.74], [0.1, 7.9, 10.69], [3.42, 2.59, 7.41], [1.04, 4.03, 8.1], [9.85, 7.85, 7.78], [4.46, 2.68, 4.44], [8.06, 2.76, 0.64], [2.57, 9.73, 3.23], [10.19, 3.48, 2.62], [6.82, 6.92, 8.1], [5.16, 0.22, 3.24], [3.55, 4.19, 0.72], [4.04, 7.25, 7.18], [10.49, 10.63, 6.77], [3.24, 1.68, 1.88], [1.16, 6.24, 6.27], [7.42, 5.27, 10.42], [2.25, 6.83, 3.63], [3.61, 5.1, 9.02]]}}, "density": {"method": "The volume that VASP's r²SCAN+rVV10 gave after the learned potential's quench.", "known_error": "It was 4% from the measured density (root mean square) in 45 oxide glasses and dense films.", "g_per_cm3": 2.42}, "thermal_conductivity": {"method": "Calculated by the harmonic theory of Allen and Feldman, in r²SCAN+rVV10 without spin, by our plane-wave PAW DFT code. That relaxed the cell's atoms again at its volume, to 0.003 eV/Å, and found its force constants by perturbation theory, at 500 eV and Γ. They were interpolated to 4×4×4 wavevectors, with the long-ranged forces of the Born charges. A mode's diffusivity sums its couplings to the others by the heat flux, and we gave that sum's delta function a Gaussian's standard deviation of 1.5 meV, which is four spacings of the lower half of the modes. The modes have Bose–Einstein statistics, and the structure is frozen at every temperature. Anharmonicity, the long free paths of sound waves, any electrons' heat and a film's interfaces are left out.", "known_error": "It usually reads low, and it failed its check on films. For about 55 bulk oxide glasses at room temperature, it gave a median 0.8 of the measured value, and 0.65 to 1.1 for eight in ten. About a quarter of those were measured as diffusivities, which we multiplied by our own heat capacities. For 19 oxide and nitride films the median was 0.8 too, but that range was 0.5 to 1.6, and it predicted the changes between one laboratory's films no better than assuming none. In–Zn and In–Ga–Zn oxides read 0.45 to 0.75, and no oxide of Hf or Zr could be checked. Other temperatures are nearly unchecked, and the cold values can be much lower still, as Si₃N₄'s was at 100 K.", "at_300_k_w_per_m_k": 0.971, "along_x_y_and_z_at_300_k_w_per_m_k": [1.0, 0.985, 0.924], "by_temperature_w_per_m_k": {"100 K": 0.496, "150 K": 0.681, "200 K": 0.809, "250 K": 0.901, "300 K": 0.971, "400 K": 1.07, "500 K": 1.13, "600 K": 1.17}}, "dielectric_response": {"method": "Perturbation theory in r²SCAN+rVV10 by our DFT code, on a shifted 2×2×2 mesh, with the ions' part from the harmonic modes at Γ. One soft mode can dominate that part in a cell.", "known_error": "These weren't themselves checked against measurements. In 356 oxide cells both constants were a median 2% above those of a method in VASP, whose static constant erred by about 25% against measured oxides. That one was 1.6 to 1.8 times too high for five of nine films with much La or Zr, and only 0.4 to 0.6 of the four highest measured constants, those of Nb₂O₅, SrTa₂O₆, LaLuO₃ and a bismuth borate.", "electronic_dielectric_constant": 2.3, "static_dielectric_constant": 4.76, "mean_born_charges_e": {"B": 2.44, "Ca": 2.35, "O": -1.63, "Si": 3.2}}, "run_times": ["r²SCAN+rVV10 relaxation, perturbation theory with a field and Allen–Feldman sums in our DFT code (98 atoms): 382 s on 16 vCPUs (AMD EPYC)."]}